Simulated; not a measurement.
{"material": "PbHfO₃/BaHf₀.₇₅Ge₀.₂₅O₃ on PbHfO₃(001)", "family": "junctions of perovskite oxides", "design": {"substrate": "PbHfO3", "face": "001", "first": "PbHfO3", "second": "BaHf0.75Ge0.25O3"}, "junction": "PbHfO₃/BaHf₀.₇₅Ge₀.₂₅O₃ on PbHfO₃(001)", "structure": "perovskite", "substrate": "PbHfO₃", "face": "(001)", "method": {"program": "dft", "version": "0.2.0 for most permittivities and relaxations of superlattices", "settings": "PAW at 520 eV. Each layer is relaxed in r²SCAN as a strained bulk crystal. Its band edges are those of a dielectric-dependent hybrid, which is PBE0 with its share of exact exchange set once to the inverse of the layer's electronic permittivity in r²SCAN. r²SCAN adds the shifts from a finer k-mesh and from spin–orbit coupling. The potentials at the atoms of an r²SCAN superlattice line up the two layers, whose middles are held while the interfaces relax, and the barriers are the mean of its two interfaces'."}, "check_against_measurements": {"summary": "The barrier for holes was compared with five measured junctions (Schafranek et al., 2011; Treske et al., 2015; Baniecki et al., 2017; Kim et al., 2019; Hoffmann et al., 2026), which are too few for a verdict. Two of the five are photoemission values that their authors think 0.3 and 0.4 eV too small, and two more junctions were left out since laboratories disagree. Its mean error was 0.58 eV in a value, more than the measured values' mean size of 0.34 eV, and 0.43 eV in a change between two junctions, which beats predicting no change (0.73 eV) only through one of the five. Two barriers calculated as 1.1 eV were measured as 0.16 and 0.30 eV, and one calculated as −0.54 eV as 0.15 eV. HSE06, which hadn't been chosen beforehand, did better on the same five, with 0.37 eV in a value and 0.16 eV in a change. The barrier for electrons did worse than predicting no change, with a mean error of 1.2 eV on six junctions, whose values were derived from valence offsets and gaps, or from tunnelling fits that their authors call underestimates (Kim et al., 2017 and 2019; Cho et al., 2021). Alloys and the gaps are unchecked.", "properties": {"barrier for holes": {"bar": "missed, with too few cases, an error in a change of 0.43 eV, against a bar of 0.35 and 0.73 for predicting no change, and an error in a value of 0.58 eV, against a bar of 0.17", "least_change_taken_as_resolved": "0.75 eV"}}, "failed": {"barrier for electrons": "an error in a change of 0.83 eV, against a bar of 0.13 and 0.27 for predicting no change"}}, "warnings": "An alloy is one small ordered cell, the interfaces are undoped, and the atoms don't vibrate. Whether a layer could be grown, or would relax its strain, separate or take another structure, is untested. Each bulk layer keeps a centre of inversion, so a ferroelectric is calculated unpolarised. The superlattice's free planes can polarise. In five junctions with a titanate, barring their moves in the plane changed the r²SCAN line-up by up to 0.05 eV. Relaxed in the DFT code's r²SCAN, eleven alloys' lattice constants lay from 0.1% below to 0.8% above the interpolated ones, so an alloy's strains can be out by that much. Two B cations in equal amounts are in rock-salt order, whose gap may be far from a random alloy's. The layers share an AO plane at one interface and a BO₂ plane at the other, and the barriers are the mean of the two. Those planes leave no charge even where the cations' valences differ, so any electron gas is left out.", "definitions": "The barrier for electrons is the second layer's conduction edge less the first's, and that for holes is the first's valence edge less the second's. Of the four methods, the last is the result, and the only one that the check against measurements speaks of. The substrate only sets the lattice in the plane. Strain is positive under tension, against a lattice that in an alloy is interpolated linearly between calculated ones.", "barriers_from_the_first_layer_into_the_second_eV": {"r²SCAN": {"electrons": 0.612, "holes": 0.54}, "HSE06": {"electrons": 0.787, "holes": 0.86}, "dielectric-dependent hybrid": {"electrons": 0.916, "holes": 1.102}, "that hybrid with spin–orbit coupling": {"electrons": 1.281, "holes": 1.088}}, "calculated_alignment": "straddling (type I)", "layers": [{"material": "PbHfO₃", "is_an_ordered_model_of_an_alloy": false, "strains_along_the_cell_vectors_in_the_plane_percent": [0.0, 0.0], "principal_strains_in_the_plane_percent": [0.0, 0.0], "strain_along_the_growth_percent": -0.1, "mean_bonds_A": {"Hf–O": 2.089}, "mean_B_O_B_angles_degrees": {"in the plane": 159.4, "across the plane": 159.1}, "electronic_permittivity_r2scan": 5.77, "share_of_exact_exchange": 0.173, "orbitals_of_the_edges_r2scan": {"valence": {"O 2p": 0.765, "Pb 6s": 0.226}, "conduction": {"O 2s": 0.151, "O 2p": 0.065, "Hf 5s": 0.009, "Hf 6s": 0.007, "Hf 5d": 0.074, "Pb 6p": 0.692}}, "gap_eV": {"r²SCAN": 3.124, "HSE06": 3.696, "dielectric-dependent hybrid": 3.843, "that hybrid with spin–orbit coupling": 3.484}, "structure_before_relaxing_A": {"symbols": ["O", "O", "O", "O", "O", "O", "O", "O", "O", "O", "O", "O", "Hf", "Hf", "Hf", "Hf", "Pb", "Pb", "Pb", "Pb"], "cell": [[5.814, 0.0, 0.0], [0.0, 5.814, 0.0], [0.0, 0.0, 8.222]], "positions": [[1.30815, 1.59885, -0.205556], [4.21515, 1.30815, 0.205556], [1.59885, 4.50585, -0.205556], [4.50585, 4.21515, 0.205556], [0.290692, 0.0, 2.0555], [2.616308, 2.907, 2.0555], [1.30815, 1.59885, 4.316556], [4.21515, 1.30815, 3.905444], [1.59885, 4.50585, 4.316556], [4.50585, 4.21515, 3.905444], [-0.290692, 0.0, 6.1665], [3.197692, 2.907, 6.1665], [0.0, 0.0, 0.0], [2.907, 2.907, 0.0], [0.0, 0.0, 4.111], [2.907, 2.907, 4.111], [2.907, 0.0, 2.0555], [0.0, 2.907, 2.0555], [2.907, 0.0, 6.1665], [0.0, 2.907, 6.1665]]}, "structure_after_relaxing_A": {"symbols": ["O", "O", "O", "O", "O", "O", "O", "O", "O", "O", "O", "O", "Hf", "Hf", "Hf", "Hf", "Pb", "Pb", "Pb", "Pb"], "cell": [[5.814, 0.0, 0.0], [0.0, 5.814, 0.0], [0.0, 0.0, 8.213996]], "positions": [[1.283316, 1.622323, 7.927614], [4.190316, 1.284677, 0.286381], [1.623684, 4.529323, 7.927614], [4.530684, 4.191677, 0.286381], [0.377226, 0.03562, 2.053499], [2.529774, 2.94262, 2.053499], [1.283316, 1.622323, 4.393379], [4.190316, 1.284677, 3.820616], [1.623684, 4.529323, 4.393379], [4.530684, 4.191677, 3.820616], [5.436774, -0.03562, 6.160497], [3.284226, 2.87138, 6.160497], [0.0, -0.0, 0.0], [2.907, 2.907, 0.0], [0.0, -0.0, 4.106998], [2.907, 2.907, 4.106998], [2.946276, -0.061024, 2.053499], [-0.039276, 2.845976, 2.053499], [2.867724, 0.061024, 6.160497], [0.039276, 2.968024, 6.160497]]}}, {"material": "BaHf₀.₇₅Ge₀.₂₅O₃", "is_an_ordered_model_of_an_alloy": true, "strains_along_the_cell_vectors_in_the_plane_percent": [-0.03, -0.03], "principal_strains_in_the_plane_percent": [-0.03, -0.03], "strain_along_the_growth_percent": -0.11, "mean_bonds_A": {"Hf–O": 2.084, "Ge–O": 1.969}, "mean_B_O_B_angles_degrees": {"in the plane": 179.8, "across the plane": 180.0}, "electronic_permittivity_r2scan": 4.38, "share_of_exact_exchange": 0.228, "orbitals_of_the_edges_r2scan": {"valence": {"O 2p": 0.998}, "conduction": {"O 2s": 0.193, "O 2p": 0.172, "Hf 6s": 0.102, "Hf 5d": 0.122, "Ge 4s": 0.368, "Ba 5s": 0.01, "Ba 6s": 0.031}}, "gap_eV": {"r²SCAN": 4.275, "HSE06": 5.342, "dielectric-dependent hybrid": 5.861, "that hybrid with spin–orbit coupling": 5.854}, "structure_before_relaxing_A": {"symbols": ["O", "O", "O", "O", "O", "O", "O", "O", "O", "O", "O", "O", "Hf", "Hf", "Hf", "Ge", "Ba", "Ba", "Ba", "Ba"], "cell": [[5.814, 0.0, 0.0], [0.0, 5.814, 0.0], [0.0, 0.0, 8.226698]], "positions": [[1.30815, 1.59885, -0.205669], [4.21515, 1.30815, 0.205669], [1.59885, 4.50585, -0.205669], [4.50585, 4.21515, 0.205669], [0.290698, 0.0, 2.056674], [2.616302, 2.907, 2.056674], [1.30815, 1.59885, 4.319018], [4.21515, 1.30815, 3.90768], [1.59885, 4.50585, 4.319018], [4.50585, 4.21515, 3.90768], [-0.290698, 0.0, 6.170023], [3.197698, 2.907, 6.170023], [0.0, 0.0, 0.0], [2.907, 2.907, 0.0], [0.0, 0.0, 4.113349], [2.907, 2.907, 4.113349], [2.907, 0.0, 2.056674], [0.0, 2.907, 2.056674], [2.907, 0.0, 6.170023], [0.0, 2.907, 6.170023]]}, "structure_after_relaxing_A": {"symbols": ["O", "O", "O", "O", "O", "O", "O", "O", "O", "O", "O", "O", "Hf", "Hf", "Hf", "Ge", "Ba", "Ba", "Ba", "Ba"], "cell": [[5.814, 0.0, 0.0], [0.0, 5.814, 0.0], [-8e-05, 8.5e-05, 8.216114]], "positions": [[1.453371, 1.460461, 8.215779], [4.353628, 1.453463, 0.000182], [1.460291, 4.360622, 8.215932], [4.360548, 4.353624, 0.000335], [0.000448, -2.7e-05, 2.06941], [2.906604, 2.907029, 2.160937], [1.507683, 1.506967, 4.108336], [4.307015, 1.507756, 4.107905], [1.506905, 4.306329, 4.108209], [4.306237, 4.307118, 4.107778], [5.813472, 0.000112, 6.146704], [2.907315, 2.907056, 6.055177], [-0.0, 0.0, 0.0], [2.907, 2.907, 0.0], [-4e-05, 4.3e-05, 4.108057], [2.90696, 2.907043, 4.108057], [2.906914, 2e-05, 2.100297], [2.8e-05, 2.907045, 2.10031], [2.907005, 6.5e-05, 6.115817], [-0.000108, 2.907041, 6.115804]]}}], "superlattice": {"thicknesses_A": {"BaHf₀.₇₅Ge₀.₂₅O₃": 22.6, "PbHfO₃": 26.7}, "atoms_held": [1, 3, 6, 8, 11, 14, 17, 20, 23, 26, 29, 31, 34, 36, 39, 42, 45, 48, 51, 53, 56, 59, 63, 66, 70, 73, 76, 79, 82, 85, 89, 92, 95, 98, 102, 105, 108, 111, 115, 118], "structure_before_relaxing_A": {"symbols": ["O", "O", "O", "O", "O", "O", "O", "O", "O", "O", "O", "O", "O", "O", "O", "O", "O", "O", "O", "O", "O", "O", "O", "O", "O", "O", "O", "O", "O", "O", "O", "O", "O", "Hf", "Hf", "Hf", "Hf", "Hf", "Hf", "Hf", "Hf", "Ge", "Ge", "Ge", "Ba", "Ba", "Ba", "Ba", "Ba", "Ba", "Ba", "Ba", "Ba", "Ba", "Ba", "O", "O", "O", "O", "O", "O", "O", "O", "O", "O", "O", "O", "O", "O", "O", "O", "O", "O", "O", "O", "O", "O", "O", "O", "O", "O", "O", "O", "O", "O", "O", "O", "O", "O", "O", "O", "O", "O", "O", "Hf", "Hf", "Hf", "Hf", "Hf", "Hf", "Hf", "Hf", "Hf", "Hf", "Hf", "Hf", "Hf", "Pb", "Pb", "Pb", "Pb", "Pb", "Pb", "Pb", "Pb", "Pb", "Pb", "Pb", "Pb", "Pb"], "cell": [[5.814, 0.0, 0.0], [0.0, 5.814, 0.0], [-0.00022, 0.000234, 49.2898]], "positions": [[1.453231, 1.46061, 49.289466], [1.453371, 1.460461, 8.215779], [1.453291, 1.460546, 16.431893], [4.353548, 1.453548, 8.216296], [4.353468, 1.453633, 16.43241], [1.460151, 4.360771, 49.289618], [1.460291, 4.360622, 8.215932], [1.460211, 4.360707, 16.432046], [4.360468, 4.353709, 8.216449], [4.360388, 4.353794, 16.432563], [0.000448, 5.813973, 2.06941], [0.000368, 5.8e-05, 10.285524], [0.000288, 0.000143, 18.501638], [2.906604, 2.907029, 2.160937], [2.906524, 2.907114, 10.377051], [2.906444, 2.907199, 18.593165], [1.507683, 1.506967, 4.108336], [1.507603, 1.507052, 12.32445], [1.507523, 1.507137, 20.540564], [4.307015, 1.507756, 4.107905], [4.306935, 1.507841, 12.324019], [4.306855, 1.507926, 20.540133], [1.506905, 4.306329, 4.108209], [1.506825, 4.306414, 12.324323], [1.506745, 4.306499, 20.540437], [4.306237, 4.307118, 4.107778], [4.306157, 4.307203, 12.323892], [4.306077, 4.307288, 20.540006], [5.813472, 0.000112, 6.146704], [5.813392, 0.000197, 14.362818], [2.907315, 2.907056, 6.055177], [2.907235, 2.907141, 14.271291], [2.907155, 2.907226, 22.487405], [0.0, -0.0, -0.0], [5.81392, 8.5e-05, 8.216114], [5.81384, 0.00017, 16.432228], [2.90692, 2.907085, 8.216114], [2.90684, 2.90717, 16.432228], [5.81396, 4.3e-05, 4.108057], [5.81388, 0.000128, 12.324171], [5.8138, 0.000213, 20.540285], [2.90696, 2.907043, 4.108057], [2.90688, 2.907128, 12.324171], [2.9068, 2.907213, 20.540285], [2.906914, 2e-05, 2.100297], [2.906834, 0.000105, 10.316411], [2.906754, 0.00019, 18.532525], [2.8e-05, 2.907045, 2.10031], [5.813948, 2.90713, 10.316424], [5.813868, 2.907215, 18.532538], [2.907005, 6.5e-05, 6.115817], [2.906925, 0.00015, 14.331931], [5.813892, 2.907041, 6.115804], [5.813812, 2.907126, 14.331918], [5.813732, 2.907211, 22.548032], [1.283096, 1.622557, 24.361431], [1.283096, 1.622557, 32.575427], [1.283096, 1.622557, 40.789423], [4.190096, 1.284911, 24.934194], [4.190096, 1.284911, 33.14819], [4.190096, 1.284911, 41.362186], [4.190316, 1.284677, 0.286381], [1.623464, 4.529557, 24.361431], [1.623464, 4.529557, 32.575427], [1.623464, 4.529557, 40.789423], [4.530464, 4.191911, 24.934194], [4.530464, 4.191911, 33.14819], [4.530464, 4.191911, 41.362186], [4.530684, 4.191677, 0.286381], [0.377006, 0.035854, 26.701312], [0.377006, 0.035854, 34.915308], [0.377006, 0.035854, 43.129304], [2.529554, 2.942854, 26.701312], [2.529554, 2.942854, 34.915308], [2.529554, 2.942854, 43.129304], [1.283096, 1.622557, 29.041192], [1.283096, 1.622557, 37.255188], [1.283096, 1.622557, 45.469184], [4.190096, 1.284911, 28.468429], [4.190096, 1.284911, 36.682425], [4.190096, 1.284911, 44.896421], [1.623464, 4.529557, 29.041192], [1.623464, 4.529557, 37.255188], [1.623464, 4.529557, 45.469184], [4.530464, 4.191911, 28.468429], [4.530464, 4.191911, 36.682425], [4.530464, 4.191911, 44.896421], [5.436554, 5.778614, 22.594314], [5.436554, 5.778614, 30.80831], [5.436554, 5.778614, 39.022306], [5.436554, 5.778614, 47.236302], [3.284006, 2.871614, 30.80831], [3.284006, 2.871614, 39.022306], [3.284006, 2.871614, 47.236302], [5.81378, 0.000234, 24.647813], [5.81378, 0.000234, 32.861809], [5.81378, 0.000234, 41.075805], [2.90678, 2.907234, 24.647813], [2.90678, 2.907234, 32.861809], [2.90678, 2.907234, 41.075805], [2.907, 2.907, 0.0], [5.81378, 0.000234, 28.754811], [5.81378, 0.000234, 36.968807], [5.81378, 0.000234, 45.182803], [2.90678, 2.907234, 28.754811], [2.90678, 2.907234, 36.968807], [2.90678, 2.907234, 45.182803], [2.946056, 5.75321, 26.701312], [2.946056, 5.75321, 34.915308], [2.946056, 5.75321, 43.129304], [5.774504, 2.84621, 26.701312], [5.774504, 2.84621, 34.915308], [5.774504, 2.84621, 43.129304], [2.867504, 0.061258, 22.594314], [2.867504, 0.061258, 30.80831], [2.867504, 0.061258, 39.022306], [2.867504, 0.061258, 47.236302], [0.039056, 2.968258, 30.80831], [0.039056, 2.968258, 39.022306], [0.039056, 2.968258, 47.236302]]}, "structure_after_relaxing_A": {"symbols": ["O", "O", "O", "O", "O", "O", "O", "O", "O", "O", "O", "O", "O", "O", "O", "O", "O", "O", "O", "O", "O", "O", "O", "O", "O", "O", "O", "O", "O", "O", "O", "O", "O", "Hf", "Hf", "Hf", "Hf", "Hf", "Hf", "Hf", "Hf", "Ge", "Ge", "Ge", "Ba", "Ba", "Ba", "Ba", "Ba", "Ba", "Ba", "Ba", "Ba", "Ba", "Ba", "O", "O", "O", "O", "O", "O", "O", "O", "O", "O", "O", "O", "O", "O", "O", "O", "O", "O", "O", "O", "O", "O", "O", "O", "O", "O", "O", "O", "O", "O", "O", "O", "O", "O", "O", "O", "O", "O", "O", "Hf", "Hf", "Hf", "Hf", "Hf", "Hf", "Hf", "Hf", "Hf", "Hf", "Hf", "Hf", "Hf", "Pb", "Pb", "Pb", "Pb", "Pb", "Pb", "Pb", "Pb", "Pb", "Pb", "Pb", "Pb", "Pb"], "cell": [[5.814, 0.0, 0.0], [0.0, 5.814, 0.0], [-0.00022, 0.000234, 49.2898]], "positions": [[1.373309, 1.565892, 49.250619], [1.453371, 1.460461, 8.215779], [1.456212, 1.462145, 16.423588], [4.353548, 1.453548, 8.216296], [4.359049, 1.464859, 16.442356], [1.591343, 4.502738, 49.225219], [1.460291, 4.360622, 8.215932], [1.456294, 4.362009, 16.42552], [4.360468, 4.353709, 8.216449], [4.355441, 4.362899, 16.437832], [0.069677, 5.822692, 2.072381], [0.000368, 5.8e-05, 10.285524], [0.03041, 0.00432, 18.505093], [2.85588, 2.91674, 2.1977], [2.906524, 2.907114, 10.377051], [2.886929, 2.917491, 18.5875], [1.514558, 1.505319, 4.145993], [1.507603, 1.507052, 12.32445], [1.510553, 1.536445, 20.542511], [4.312762, 1.516646, 4.103436], [4.306935, 1.507841, 12.324019], [4.320913, 1.541527, 20.500195], [1.501427, 4.306085, 4.144709], [1.506825, 4.306414, 12.324323], [1.532075, 4.343391, 20.575173], [4.302335, 4.31791, 4.10725], [4.306157, 4.307203, 12.323892], [4.317098, 4.327828, 20.491338], [5.80557, 0.003628, 6.151967], [5.813392, 0.000197, 14.362818], [2.920049, 2.909848, 6.065393], [2.907235, 2.907141, 14.271291], [2.963596, 3.011985, 22.440021], [-0.017706, 0.039317, -0.008557], [5.81392, 8.5e-05, 8.216114], [5.811753, 0.005414, 16.43373], [2.90692, 2.907085, 8.216114], [2.90469, 2.911108, 16.422804], [5.819941, 0.004063, 4.112368], [5.81388, 0.000128, 12.324171], [5.750667, 0.025283, 20.547411], [2.897731, 2.910183, 4.130299], [2.90688, 2.907128, 12.324171], [2.904786, 2.880745, 20.517366], [2.90961, -0.001158, 2.122643], [2.906834, 0.000105, 10.316411], [2.882654, 0.002797, 18.534185], [-0.006373, 2.912922, 2.129913], [5.813948, 2.90713, 10.316424], [5.816469, 2.922912, 18.519547], [2.909644, 0.001945, 6.122214], [2.906925, 0.00015, 14.331931], [5.811248, 2.909343, 6.123042], [5.813812, 2.907126, 14.331918], [5.798381, 2.894434, 22.529142], [1.3135, 1.605799, 24.569413], [1.283096, 1.622557, 32.575427], [1.305374, 1.608561, 40.817873], [4.26858, 1.335504, 24.711717], [4.190096, 1.284911, 33.14819], [4.214721, 1.304017, 41.335606], [4.288748, 1.398176, 0.107049], [1.69534, 4.555434, 24.453269], [1.623464, 4.529557, 32.575427], [1.643024, 4.53989, 40.799621], [4.5708, 4.164523, 24.743794], [4.530464, 4.191911, 33.14819], [4.55143, 4.179709, 41.31769], [4.481098, 4.267497, 0.15629], [0.340057, -0.195521, 26.69658], [0.377006, 0.035854, 34.915308], [0.352504, -0.131186, 43.12549], [2.714372, 3.09126, 26.664655], [2.529554, 2.942854, 34.915308], [2.626138, 3.07159, 43.138967], [1.305746, 1.614458, 28.952193], [1.283096, 1.622557, 37.255188], [1.253757, 1.654007, 45.373001], [4.221125, 1.287934, 28.512575], [4.190096, 1.284911, 36.682425], [4.168251, 1.256169, 45.032846], [1.69273, 4.56234, 28.98237], [1.623464, 4.529557, 37.255188], [1.732956, 4.619343, 45.364625], [4.607066, 4.133943, 28.541542], [4.530464, 4.191911, 36.682425], [4.620372, 4.110511, 44.997127], [5.853222, 5.788277, 22.579327], [5.495442, 5.695023, 30.800396], [5.436554, 5.778614, 39.022306], [5.629694, 5.613695, 47.220419], [3.283575, 2.955223, 30.802683], [3.284006, 2.871614, 39.022306], [3.180604, 3.093726, 47.261092], [5.805186, 0.008009, 24.648911], [5.81378, 0.000234, 32.861809], [5.791397, 0.021558, 41.061376], [2.892581, 2.843521, 24.592948], [2.90678, 2.907234, 32.861809], [2.91568, 2.889149, 41.060906], [2.908895, 2.905773, 0.064586], [5.789958, 0.024239, 28.75633], [5.81378, 0.000234, 36.968807], [5.805156, 0.038309, 45.169984], [2.921041, 2.871549, 28.750949], [2.90678, 2.907234, 36.968807], [2.870061, 2.858407, 45.19108], [2.768642, 5.577027, 26.624408], [2.946056, 5.75321, 34.915308], [2.812528, 5.609884, 43.155646], [5.710252, 3.003511, 26.671649], [5.774504, 2.84621, 34.915308], [5.729286, 2.996286, 43.127807], [2.725842, -0.262136, 22.452602], [2.825847, -0.029465, 30.788529], [2.867504, 0.061258, 39.022306], [2.811806, -0.170298, 47.27381], [-0.017202, 3.036778, 30.771503], [0.039056, 2.968258, 39.022306], [-0.175371, 3.104204, 47.265184]]}}, "run_times": ["r²SCAN relaxation of a strained layer in the DFT code, 4 runs (20 atoms): 59 to 100 s each on 16 vCPUs (AMD EPYC).", "r²SCAN bands and permittivity of a strained layer in the DFT code, 2 runs (20 atoms): 128 to 266 s each on 16 vCPUs (Intel Xeon).", "r²SCAN, HSE06, dielectric-dependent hybrid and spin–orbit levels of a strained layer in the DFT code, 2 runs (20 atoms): 195 to 770 s each on 16 vCPUs (AMD EPYC, Intel Xeon).", "r²SCAN relaxation of the superlattice (120 atoms): 813 s on 16 vCPUs (Intel Xeon)."]}